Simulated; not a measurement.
{"material": "Pm-3m LaB₆(111) on Fm-3m Cu(111)", "family": "joints between two conductors", "design": {"substrate": "Cu", "film": "LaB6", "fit": 1}, "method": "One abrupt interface between two stoichiometric slabs in vacuum, at 0 K, with the film strained to the substrate. Indices are on the axes of each space group's standard setting. Each crystal was relaxed beforehand in r²SCAN+rVV10 in VASP. The learned potential PET-MAD ranked its faces and endings, and with D3 chose the arrangement, and but for magnetic metals and some other magnets set the film's thinning and inner displacements and each slab's far face, which DFT holds as they are. r²SCAN+rVV10 in our DFT code (PAW, 480 eV, dipole correction) relaxed up to 6 Å on each side of the interface, and the same atoms of each slab alone, for up to three pairs of endings. The values are those of the pair with the highest work of separation less the cost of its two cuts, which is the potential's less what the bare slabs gain in DFT.", "check_against_measurements": {"summary": "The works were compared with published values for 30 pairs. The 6 pairs of solid elements, whose values rest on estimated surface energies, were 0.27 J/m² off (root mean square), but the 24 of a metal on a carbide, nitride or boride, mostly measured as liquid drops and then raised by 28% (the median by which the solid metals' calculated surface energies exceed their liquids' measured surface tensions), were 1.3 J/m² too high on average, and their differences hardly beat predicting none (1.15 against 1.26 J/m²). The work functions of 41 faces, nearly all of elements, were 0.31 eV off, and 0.11 eV too low on average. Works between other compounds, and the distance, are unchecked. About a fifth of the library was added after this comparison: most of its magnets, ordered alloys and semimetals, every crystal of over 24 atoms, and those with Pr, Nd or a noble gas.", "properties": {"work of separation": {"bar": "missed, with an error in a change of 1.18 J/m², against a bar of 0.45 and 1.44 for predicting no change", "least_change_taken_as_resolved": "1.45 J/m²"}, "contact potential": {"bar": "missed, with an error in a change of 0.41 eV, against a bar of 0.30 and 0.82 for predicting no change", "least_change_taken_as_resolved": "0.45 eV"}}}, "warnings": ["Nothing tests how far the two crystals would react in time, or whether this interface could be grown. Other faces, endings or oxygen contents can give very different values."], "substrate": {"formula": "Cu", "space_group": "Fm-3m", "lattice_lengths_A": [3.569, 3.569, 3.569], "face": "(111)", "cells_in_the_ending": 1, "outer_planes_before_relaxing": "Cu, Cu at 2.1 Å", "bare_work_function_eV": 4.93}, "film": {"formula": "LaB6", "space_group": "Pm-3m", "lattice_lengths_A": [4.148, 4.148, 4.148], "face": "(111)", "cells_in_the_ending": 1, "outer_planes_before_relaxing": "B₃, La at 0.5 Å, B₃ at 1.0 Å, B₃ at 2.4 Å", "on_the_relaxed_bare_face": "each element's outermost atom lies at a depth of 0.0 Å for B and 0.5 Å for La", "note": "The lattice lengths are the unstrained crystal's, and the bare levels the strained film's.", "bare_work_function_eV": 3.92}, "fit": "3 cells of LaB₆(111) on 16 of Cu(111), with [11-2] along [10-1], in 88.3 Å² and 201 atoms; the film is strained by −0.6% and −0.6% in the plane and +0.2% along its normal", "values": {"work_of_separation_J_per_m2": 2.18, "shortest_distance_across_A": 2.05, "contact_potential_eV": -1.01}, "standard_errors": {}, "definitions": {"work_of_separation_J_per_m2": "The energy to part the interface into two relaxed slabs, with the film still strained.", "shortest_distance_across_A": "The shortest distance between an atom of the substrate and one of the film.", "contact_potential_eV": "The film's work function less the substrate's, on the bare faces that join."}, "search": ["the learned potential PET-MAD, with D3's dispersion, relaxed 32 placings, and has a work of separation of 2.26 J/m² for this one", "LaB₆ ends, before relaxing and in one cell of its face, in B₃, La at 0.5 Å, B₃ at 1.0 Å, B₃ at 2.4 Å"], "other_endings": [], "bonding": "shortest distance across 2.05 Å (B–Cu, the film's atom first); contacts within 1.17 times their covalent radii and 0.7 Å of both atoms' shortest: B–Cu 23.8 per nm² at 2.05–2.45 Å, La–Cu 3.4 per nm² at 2.85–2.86 Å", "structure": {"cell_A": [[10.096, 0.0, 0.0], [-5.048, 8.743, 0.0], [0.0, 0.0, 35.84]], "symbols": "Cu Cu Cu Cu Cu Cu Cu Cu Cu Cu Cu Cu Cu Cu Cu Cu Cu Cu Cu Cu Cu Cu Cu Cu Cu Cu Cu Cu Cu Cu Cu Cu Cu Cu Cu Cu Cu Cu Cu Cu Cu Cu Cu Cu Cu Cu Cu Cu Cu Cu Cu Cu Cu Cu Cu Cu Cu Cu Cu Cu Cu Cu Cu Cu Cu Cu Cu Cu Cu Cu Cu Cu Cu Cu Cu Cu Cu Cu Cu Cu Cu Cu Cu Cu Cu Cu Cu Cu Cu Cu Cu Cu Cu Cu Cu Cu B B B La B B B B B B La B B B B B B La B B B B B B La B B B B B B La B B B B B B La B B B B B B La B B B B B B La B B B B B B La B B B B B B La B B B B B B La B B B B B B La B B B B B B La B B B B B B La B B B B B B La B B B", "substrate_atoms": 96, "positions_from_the_learned_potential_A": [[1.26, 0.72, 6.65], [-0.0, 1.45, 8.68], [0.0, 0.0, 10.71], [1.27, 0.72, 12.75], [0.04, 1.46, 14.79], [0.0, 0.03, 16.89], [0.0, 2.91, 6.65], [-1.26, 3.64, 8.68], [-1.26, 2.19, 10.71], [0.01, 2.92, 12.75], [-1.25, 3.68, 14.74], [8.81, 2.2, 16.65], [-1.26, 5.1, 6.65], [-2.52, 5.82, 8.68], [-2.52, 4.37, 10.71], [-1.25, 5.12, 12.74], [-2.53, 5.84, 14.78], [7.56, 4.36, 16.81], [-2.52, 7.28, 6.65], [-3.79, 8.01, 8.68], [-3.78, 6.56, 10.71], [-2.53, 7.29, 12.75], [-3.78, 8.02, 14.85], [6.29, 6.55, 16.89], [3.79, 0.72, 6.65], [2.52, 1.45, 8.68], [2.53, 0.0, 10.71], [3.79, 0.72, 12.75], [2.53, 1.45, 14.78], [-2.49, 8.74, 16.89], [2.52, 2.91, 6.65], [1.26, 3.64, 8.68], [1.27, 2.19, 10.71], [2.51, 2.91, 12.74], [1.26, 3.64, 14.85], [1.3, 2.18, 16.92], [1.26, 5.1, 6.65], [-0.0, 5.82, 8.68], [0.0, 4.37, 10.71], [1.27, 5.1, 12.78], [0.0, 5.83, 14.85], [0.0, 4.35, 16.89], [0.0, 7.28, 6.65], [-1.26, 8.01, 8.68], [-1.26, 6.56, 10.71], [0.0, 7.28, 12.75], [-1.28, 7.98, 14.8], [-1.28, 6.53, 16.92], [6.31, 0.72, 6.65], [5.05, 1.45, 8.68], [5.05, 0.0, 10.71], [6.31, 0.73, 12.73], [5.04, 1.5, 14.75], [5.07, 0.04, 16.66], [5.05, 2.91, 6.65], [3.79, 3.64, 8.68], [3.79, 2.19, 10.71], [5.05, 2.93, 12.73], [3.75, 3.64, 14.74], [3.81, 2.2, 16.82], [3.79, 5.1, 6.65], [2.52, 5.82, 8.68], [2.53, 4.37, 10.71], [3.78, 5.11, 12.75], [2.53, 5.83, 14.84], [2.55, 4.39, 16.9], [2.52, 7.28, 6.65], [1.26, 8.01, 8.68], [1.27, 6.56, 10.71], [2.54, 7.28, 12.74], [1.29, 7.99, 14.75], [1.25, 6.58, 16.89], [8.83, 0.72, 6.65], [7.57, 1.45, 8.68], [7.58, 0.0, 10.71], [8.85, 0.74, 12.74], [7.55, 1.44, 14.75], [7.57, 0.03, 16.82], [7.57, 2.91, 6.65], [6.31, 3.64, 8.68], [6.31, 2.19, 10.71], [7.58, 2.91, 12.72], [6.35, 3.64, 14.74], [6.31, 2.2, 16.88], [6.31, 5.1, 6.65], [5.05, 5.82, 8.68], [5.05, 4.37, 10.71], [6.31, 5.11, 12.74], [5.04, 5.87, 14.79], [5.06, 4.35, 16.65], [5.05, 7.28, 6.65], [3.79, 8.01, 8.68], [3.79, 6.56, 10.71], [5.06, 7.3, 12.75], [3.8, 8.03, 14.78], [3.77, 6.59, 16.92], [5.09, 4.27, 29.19], [5.1, 0.05, 29.19], [8.75, 2.17, 29.19], [2.94, 7.99, 28.77], [5.82, 3.02, 28.44], [5.82, 1.31, 28.44], [7.3, 2.17, 28.44], [6.81, 1.3, 26.96], [6.81, 3.03, 26.96], [5.31, 2.16, 26.96], [-0.42, 2.16, 26.42], [7.49, 0.13, 25.98], [2.44, 7.12, 25.98], [3.96, 7.99, 25.98], [3.44, 7.13, 24.52], [8.5, 0.11, 24.52], [1.95, 8.01, 24.52], [6.31, 2.17, 24.05], [4.11, 5.96, 23.54], [9.19, 1.29, 23.55], [0.59, 7.99, 23.55], [5.13, 4.22, 22.14], [5.13, 0.13, 22.15], [8.68, 2.17, 22.14], [2.97, 7.97, 21.45], [5.81, 3.04, 21.2], [5.81, 1.3, 21.21], [7.32, 2.17, 21.2], [6.82, 1.29, 19.76], [6.82, 3.04, 19.75], [5.3, 2.17, 19.76], [-0.45, 2.17, 19.37], [7.5, 0.12, 18.85], [2.44, 7.15, 18.63], [3.93, 8.02, 18.63], [0.04, 7.19, 29.19], [0.05, 2.97, 29.19], [3.7, 5.08, 29.19], [2.94, 2.16, 28.77], [0.77, 5.93, 28.44], [0.77, 4.22, 28.44], [2.26, 5.08, 28.44], [1.77, 4.22, 26.96], [1.76, 5.95, 26.96], [0.26, 5.08, 26.96], [4.63, 5.08, 26.42], [2.44, 3.04, 25.98], [2.44, 1.29, 25.98], [3.96, 2.16, 25.98], [3.44, 1.3, 24.52], [3.45, 3.02, 24.52], [1.95, 2.18, 24.52], [1.26, 5.08, 24.05], [4.11, 0.11, 23.55], [4.12, 4.22, 23.55], [0.6, 2.17, 23.54], [0.09, 7.12, 22.11], [0.09, 3.05, 22.11], [3.61, 5.08, 22.11], [2.93, 2.17, 21.45], [0.76, 5.96, 21.1], [0.76, 4.21, 21.1], [2.27, 5.08, 21.09], [1.78, 4.22, 19.62], [1.76, 5.96, 19.62], [0.26, 5.07, 19.62], [4.65, 5.04, 19.36], [2.47, 3.03, 18.63], [2.47, 1.31, 18.64], [3.94, 2.16, 18.85], [0.04, 1.36, 29.19], [5.1, 5.88, 29.19], [-1.35, 8.0, 29.19], [-2.11, 5.07, 28.77], [0.77, 0.11, 28.44], [5.82, 7.14, 28.44], [-2.79, 8.0, 28.44], [-3.28, 7.13, 26.96], [1.76, 0.12, 26.96], [5.31, 7.99, 26.96], [-0.42, 7.99, 26.42], [-2.6, 5.96, 25.98], [7.49, 4.21, 25.98], [-1.09, 5.08, 25.98], [-1.61, 4.21, 24.52], [-1.59, 5.94, 24.52], [7.0, 5.09, 24.52], [-3.78, 8.0, 24.05], [-0.91, 3.04, 23.55], [-0.92, 7.11, 23.54], [5.64, 5.1, 23.55], [0.1, 1.29, 22.11], [5.13, 5.97, 22.11], [-1.44, 7.99, 22.11], [-2.08, 5.1, 21.44], [0.76, 0.13, 21.1], [5.81, 7.13, 21.1], [-2.78, 7.99, 21.1], [-3.29, 7.12, 19.63], [1.78, 0.12, 19.62], [5.3, 8.02, 19.62], [-0.4, 8.03, 19.37], [-2.61, 5.93, 18.63], [7.5, 4.22, 18.84], [-1.12, 5.07, 18.63]], "relaxed_positions_A": [[1.26, 0.72, 6.65], [-0.0, 1.45, 8.68], [0.0, 0.0, 10.71], [1.28, 0.71, 12.76], [0.07, 1.44, 14.81], [0.02, 0.01, 16.91], [0.0, 2.91, 6.65], [-1.26, 3.64, 8.68], [-1.26, 2.19, 10.71], [0.02, 2.91, 12.76], [-1.23, 3.66, 14.77], [8.83, 2.17, 16.67], [-1.26, 5.1, 6.65], [-2.52, 5.82, 8.68], [-2.52, 4.37, 10.71], [-1.24, 5.11, 12.75], [-2.51, 5.81, 14.81], [7.6, 4.33, 16.87], [-2.52, 7.28, 6.65], [-3.79, 8.01, 8.68], [-3.78, 6.56, 10.71], [-2.52, 7.28, 12.76], [-3.76, 7.99, 14.87], [6.33, 6.51, 16.92], [3.79, 0.72, 6.65], [2.52, 1.45, 8.68], [2.53, 0.0, 10.71], [3.8, 0.71, 12.76], [2.56, 1.43, 14.81], [-2.46, 8.71, 16.92], [2.52, 2.91, 6.65], [1.26, 3.64, 8.68], [1.27, 2.19, 10.71], [2.52, 2.91, 12.75], [1.28, 3.62, 14.88], [1.34, 2.16, 16.96], [1.26, 5.1, 6.65], [-0.0, 5.82, 8.68], [0.0, 4.37, 10.71], [1.28, 5.09, 12.8], [0.03, 5.82, 14.88], [0.02, 4.32, 16.93], [0.0, 7.28, 6.65], [-1.26, 8.01, 8.68], [-1.26, 6.56, 10.71], [0.01, 7.27, 12.76], [-1.26, 7.97, 14.82], [-1.25, 6.51, 16.95], [6.31, 0.72, 6.65], [5.05, 1.45, 8.68], [5.05, 0.0, 10.71], [6.31, 0.72, 12.74], [5.07, 1.49, 14.79], [5.11, -0.0, 16.67], [5.05, 2.91, 6.65], [3.79, 3.64, 8.68], [3.79, 2.19, 10.71], [5.07, 2.92, 12.74], [3.78, 3.61, 14.77], [3.84, 2.15, 16.88], [3.79, 5.1, 6.65], [2.52, 5.82, 8.68], [2.53, 4.37, 10.71], [3.8, 5.1, 12.77], [2.56, 5.82, 14.87], [2.6, 4.35, 16.91], [2.52, 7.28, 6.65], [1.26, 8.01, 8.68], [1.27, 6.56, 10.71], [2.55, 7.27, 12.75], [1.31, 7.97, 14.76], [1.28, 6.56, 16.92], [8.83, 0.72, 6.65], [7.57, 1.45, 8.68], [7.58, 0.0, 10.71], [8.86, 0.73, 12.76], [7.56, 1.41, 14.78], [7.59, -0.01, 16.88], [7.57, 2.91, 6.65], [6.31, 3.64, 8.68], [6.31, 2.19, 10.71], [7.6, 2.9, 12.74], [6.38, 3.62, 14.77], [6.35, 2.17, 16.95], [6.31, 5.1, 6.65], [5.05, 5.82, 8.68], [5.05, 4.37, 10.71], [6.32, 5.1, 12.76], [5.06, 5.85, 14.82], [5.1, 4.31, 16.67], [5.05, 7.28, 6.65], [3.79, 8.01, 8.68], [3.79, 6.56, 10.71], [5.07, 7.29, 12.77], [3.82, 8.01, 14.81], [3.81, 6.58, 16.95], [5.11, 4.28, 29.26], [5.11, 0.06, 29.27], [8.77, 2.18, 29.26], [2.96, 8.0, 28.85], [5.83, 3.03, 28.52], [5.84, 1.32, 28.52], [7.32, 2.18, 28.52], [6.83, 1.31, 27.03], [6.83, 3.04, 27.03], [5.33, 2.17, 27.04], [-0.4, 2.17, 26.49], [7.51, 0.14, 26.06], [2.46, 7.13, 26.05], [3.97, 8.0, 26.06], [3.45, 7.14, 24.6], [8.52, 0.12, 24.6], [1.97, 8.02, 24.6], [6.33, 2.18, 24.13], [4.13, 5.97, 23.63], [9.2, 1.29, 23.63], [0.61, 8.0, 23.63], [5.15, 4.22, 22.22], [5.15, 0.13, 22.21], [8.69, 2.17, 22.21], [2.97, 8.0, 21.63], [5.82, 3.05, 21.26], [5.82, 1.3, 21.26], [7.34, 2.17, 21.26], [6.84, 1.29, 19.82], [6.84, 3.06, 19.83], [5.31, 2.17, 19.83], [-0.47, 2.16, 19.4], [7.54, 0.09, 18.94], [2.47, 7.14, 18.71], [3.96, 8.0, 18.71], [0.06, 7.2, 29.26], [0.07, 2.98, 29.27], [3.72, 5.09, 29.26], [2.96, 2.17, 28.85], [0.79, 5.94, 28.52], [0.79, 4.23, 28.52], [2.27, 5.09, 28.52], [1.78, 4.22, 27.03], [1.78, 5.96, 27.03], [0.28, 5.09, 27.04], [4.65, 5.08, 26.49], [2.46, 3.05, 26.06], [2.46, 1.3, 26.05], [3.97, 2.17, 26.06], [3.45, 1.31, 24.6], [3.47, 3.03, 24.6], [1.97, 2.19, 24.6], [1.28, 5.09, 24.13], [4.13, 0.13, 23.63], [4.14, 4.22, 23.63], [0.62, 2.18, 23.63], [0.11, 7.12, 22.19], [0.11, 3.06, 22.19], [3.62, 5.09, 22.19], [2.95, 2.18, 21.63], [0.77, 5.97, 21.18], [0.77, 4.21, 21.18], [2.3, 5.08, 21.18], [1.78, 4.21, 19.71], [1.79, 5.96, 19.71], [0.27, 5.09, 19.71], [4.67, 5.03, 19.4], [2.46, 3.03, 18.71], [2.47, 1.31, 18.71], [3.92, 2.18, 18.94], [0.06, 1.37, 29.26], [5.11, 5.89, 29.27], [-1.33, 8.0, 29.26], [-2.09, 5.08, 28.85], [0.79, 0.11, 28.52], [5.84, 7.14, 28.52], [-2.78, 8.01, 28.52], [-3.27, 7.14, 27.03], [1.78, 0.13, 27.03], [5.33, 8.0, 27.04], [-0.4, 8.0, 26.49], [-2.59, 5.96, 26.06], [7.5, 4.22, 26.05], [-1.08, 5.09, 26.06], [-1.6, 4.22, 24.6], [-1.58, 5.95, 24.6], [7.02, 5.1, 24.6], [-3.77, 8.01, 24.13], [-0.9, 3.05, 23.63], [-0.91, 7.12, 23.63], [5.66, 5.11, 23.63], [0.11, 1.29, 22.19], [5.15, 5.97, 22.19], [-1.42, 8.0, 22.19], [-2.08, 5.1, 21.63], [0.77, 0.14, 21.18], [5.82, 7.12, 21.18], [-2.75, 8.0, 21.18], [-3.26, 7.13, 19.71], [1.79, 0.14, 19.72], [5.32, 8.0, 19.71], [-0.37, 8.06, 19.41], [-2.58, 5.95, 18.72], [7.53, 4.25, 18.93], [-1.09, 5.09, 18.71]], "largest_force_eV_per_A": 0.014}, "run_times": ["structure search with the learned potential PET-MAD and D3 (201 atoms): 346 s on 16 vCPUs (AMD EPYC).", "r²SCAN+rVV10 relaxation of a slab in our DFT code, 3 runs (96 to 201 atoms): 90 to 729 s each on 16 vCPUs (AMD EPYC, Intel Xeon).", "r²SCAN+rVV10 single point of a slab in our DFT code, 3 runs (96 to 201 atoms): 29 to 580 s each on 16 vCPUs (AMD EPYC)."]}